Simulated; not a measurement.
{"formula": "BaAg2SiSeS3", "space_group": "P1", "property": "effective masses", "method": {"name": "r²SCAN without spin–orbit coupling or phonons, as the bare bands' conductivity masses, averaged over each edge's carriers at 300 K", "program": "The DFT code and BoltzTraP2 26.3.1", "known_error": "In our tests against HSE06 with spin–orbit coupling, r²SCAN's mean masses were 8% off for the electrons of 12 semiconductors and 13% off for the holes of nine, which were mostly too light."}, "notes": ["A carrier's mass is the harmonic mean over directions.", "The distance to the next band is the least at one k-point, among the states within 0.1 eV of the edge.", "Coordinates of k are in the reciprocal axes of the conventional cell.", "The remaining notes are on the crystal's structure and ground state.", "r²SCAN puts Cu's and Ag's filled d levels too high, so such a compound's gap is typically 0.6 to 1.1 eV too narrow, and can close."], "values": {"electron_mass_mₑ": 0.28, "electron_masses_by_direction_mₑ": {"at 3° from [101]": 0.21, "at 4° from [011]": 0.28, "at 6° from [110]": 0.44}, "electron_density_of_states_mass_mₑ": 0.29, "effective_density_of_conduction_states_at_300_K_per_cm3": 3.8e+18, "conduction_bottom_at": "Γ", "distance_to_the_next_conduction_band_eV": 1.34, "hole_mass_mₑ": 0.46, "hole_masses_by_direction_mₑ": {"at 22° from the normal to the ab plane": 0.38, "at 25° from [1−10]": 0.42, "at 16° from [11−1]": 0.66}, "hole_density_of_states_mass_mₑ": 0.46, "effective_density_of_valence_states_at_300_K_per_cm3": 7.9e+18, "valence_top_at": "zone-boundary point k = (0.5, 0.5, −0.5)", "distance_to_the_next_valence_band_eV": 1.38}, "structure": {"cell": {"a": 6.281, "b": 6.321, "c": 6.324, "alpha": 112.42, "beta": 115.09, "gamma": 100.22}, "sites": [["Ag", "1a", 0, 0, 0], ["Ag", "1a", 0.4065, 0.3794, 0.0031], ["Ba", "1a", 0.1975, 0.6912, 0.4895], ["Si", "1a", 0.7175, 0.2086, 0.5144], ["Se", "1a", 0.3735, 0.8588, 0.1276], ["S", "1a", 0.0491, 0.1761, 0.514], ["S", "1a", 0.6756, 0.5319, 0.5027], ["S", "1a", 0.7337, 0.2253, 0.8648]], "relaxed_in": "r²SCAN", "starting_structure": "a calculated one from the Open Quantum Materials Database"}, "ground_state": {"method": "r²SCAN", "program": "dft", "energy_above_hull_meV_per_atom": 6, "magnetic_order": "none"}, "run_times": {"this_property": ["r²SCAN single point with band energies, 5 runs (8 atoms, 4×4×4 k-mesh): from 12 s (bands at 320 k-points) to 20 s (bands at 148 k-points) on 16 vCPUs (AMD EPYC), summing to 82 s.", "BoltzTraP2, band interpolation and Boltzmann transport (8 atoms, 2 bands, 656 irreducible k-points): 9 s on 4 vCPUs (AMD EPYC).", "Together these used 22 vCPU-minutes."]}}